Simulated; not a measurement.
{"formula": "PrZr3F15", "space_group": "R3m", "property": "second-order optical susceptibility", "method": {"name": "r²SCAN perturbation theory to third order, for the electrons at low frequency with the ions held", "program": "Our DFT code, with our own scripts for the figures over directions", "known_error": "In our tests on 17 crystals with gaps over 1.5 eV in r²SCAN, a main entry was typically 15% from the one measured with infrared light and at worst 3 times it, in NaNO₂, and small entries were far rougher."}, "notes": ["The response has local fields but no excitons, and keeps r²SCAN's own gap, which is about 6.8 eV on its k-mesh, though a mesh can miss the band edges.", "d is half of χ⁽²⁾, in Voigt's notation with x along a and z along c. Symmetry, and Kleinman's at low frequency, gives the entries that aren't listed, and all change sign in the inverted crystal.", "A powder's d is Kurtz and Perry's root mean square over orientations, which ignores phase matching. The largest d is a size, without its sign.", "The tests that give the known error had no compound of Pr.", "The remaining notes are on the crystal's structure and ground state.", "Pr is calculated as trivalent, with its 4f electrons held in the core, so their moment and levels are left out. Its PAW file is pslibrary's, regenerated with an added f projector that was set by agreement with VASP.", "Pr's filled 4f level can really lie above the anions' bands, and narrow the gap greatly.", "The gap in r²SCAN is usually too narrow, unless a real 4f level lies inside it."], "values": {"powder_d_pm_per_V": 0.24, "largest_d_with_pump_and_harmonic_polarised_alike_pm_per_V": 0.38, "light_polarised_for_that_d": "along c", "d_pm_per_V": {"d33": -0.38, "d22": -0.22, "d31": 0.14}, "refractive_indices_for_light_polarised": {"across c": 1.56, "along c": 1.559}, "miller_ratio_pm_per_V": 0.08}, "structure": {"cell": {"a": 12.355, "c": 6.183}, "sites": [["Pr", "3a", 0, 0, 0.0016], ["Zr", "9b", 0.1439, 0.8561, 0.496], ["F", "9b", 0.0741, 0.9259, 0.2868], ["F", "9b", 0.0794, 0.9206, 0.7359], ["F", "9b", 0.2197, 0.7803, 0.6797], ["F", "18c", 0.0803, 0.3748, 0.2725]], "relaxed_in": "r²SCAN", "starting_structure": "a measured one from the Crystallography Open Database"}, "ground_state": {"method": "r²SCAN", "program": "our DFT code", "energy_above_hull_meV_per_atom": 16, "magnetic_order_without_4f_moments": "none"}, "notes_on_the_results": {"notes": ["Miller's ratio is the powder's d over the cube of the mean linear susceptibility. The run bounds its own numerical error at 0.01 pm/V in an entry of d."]}, "run_times": {"this_property": ["Our DFT code, r²SCAN DFPT Raman tensors and χ⁽²⁾ with their ground state (19 atoms, 3×3×3 k-mesh): 11 min on 16 vCPUs (Intel Xeon)."]}}